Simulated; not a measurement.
{"formula": "Nb3MoMn2", "space_group": "P4/mmm", "property": "magnetic moments under pressure", "method": {"name": "r²SCAN, from cells of slightly less and more volume with the shape and atoms relaxed, at 0 K", "program": "dft", "known_error": "In our tests of r²SCAN on three strongly magnetic metals, the net moment's fall with pressure was within 12% of the measured one in two of them, but three times too small in YFe₂, and in 29 crystals whose d ln m/d ln V was 1 or more, another meta-GGA found no magnetic order in half, and typically differed by a factor of two in the rest."}, "notes": ["r²SCAN can give V, Cr or Mn moments that are too large, or that the real metal lacks, and may then make it far too soft. In one test, on ten metals in which a third or more of the atoms were of those elements and had at least 1 μB, three bulk moduli were 24 to 43% below the measured ones, and the rest within 18%.", "The remaining notes are on the crystal's structure and ground state.", "r²SCAN can give a metal moments that are too large, or that the real one lacks, and can choose the wrong order."], "structure": {"cell": {"a": 3.185, "c": 9.373}, "sites": [["Nb", "1a", 0, 0, 0], ["Nb", "2g", 0, 0, 0.3325], ["Mo", "1d", 0.5, 0.5, 0.5], ["Mn", "2h", 0.5, 0.5, 0.16]], "relaxed_in": "r²SCAN", "starting_structure": "a calculated one from the Alexandria database"}, "values": {"log_moment_slope_with_log_volume": 2.79, "hydrostatic_bulk_modulus_GPa": 139}, "ground_state": {"method": "r²SCAN", "program": "dft", "energy_above_hull_meV_per_atom": 82, "magnetic_order": "antiferromagnetic"}, "notes_on_the_results": {"notes": ["With 2% less and more volume (steps of 0.02 in ln V), and the shape and atoms relaxed, in the same magnetic order, the pressure changes by +2.87 and −2.70 GPa, which is a bulk modulus of 139 GPa. Each 1% of volume changes a by 0.35% and c by 0.29%.", "The integral of the spin density's size, which is 1.39 μB per atom, changes by −5.96% when squeezed and by +5.18% when stretched, so d ln m/d ln V is 2.79."]}, "run_times": {"this_property": ["r²SCAN relaxation in a fixed cell, 5 runs (12 atoms, 484 k-points, spin-polarised): from 11 s (1 step) to 45 s (4 steps) on 16 vCPUs, summing to 2.5 min."]}}